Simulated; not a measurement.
{"formula": "YVO4", "space_group": "I4_1/amd", "property": "point defect", "of": {"defect": "interstitial V"}, "method": {"name": "r²SCAN supercell at one k-point, searched from several starting structures in PBEsol, relaxed in VASP, given its energies by single points in our DFT code, corrected for its size, and set against HSE06's band edges, with VASP's changes of energy in a larger supercell of 96 atoms", "program": "VASP 6.6.1 for the supercells' structures, with our DFT code for their energies, our DFT code for the band edges and the permittivity, and pydefect 0.10.1 for the correction", "known_error": "This sort of defect wasn't checked systematically, but donors' levels deeper than 0.1 eV were 0.4 eV from measured ones on average, and anion vacancies' 0.6 eV; formation energies were 0.5 eV off for Schottky and Frenkel pairs, nearly all in halides, and a like calculation of neutral oxygen vacancies was 0.8 eV off; those tests had no larger supercell. All those tests but the oxygen vacancies' had VASP's energies for the supercells, and not our DFT code's. The cells weren't relaxed again in our DFT code, which would usually change the energies only slightly. A capture's relaxation and emission peak are more sensitive to that."}, "notes": ["Those differ slightly, which adds to the error of any difference between the runs, and can by itself fail a check.", "Charges from +5 to +1 were calculated, in a supercell of 48 atoms whose images lie 9.5 Å apart. There, at one mean-value k-point, away from Γ, VASP relaxed 34 defect structures with PBEsol, and then, with r²SCAN, the best at each charge that the defect held. A relaxation stops, often at its first step in the second functional, once it is predicted to gain under 4 meV more in the first or 8 meV in the second, and that gain is counted. One that runs out of steps may have up to 50 meV left. The size correction (after Kumagai and Oba) uses a static permittivity of 9.3 to 14.9 by axis.", "The remaining notes are on the crystal's structure and ground state.", "In our tests on thirteen oxides of pentavalent V, the gap in r²SCAN was from 13% narrower than the measured one to 30% wider, and more often wider."], "caution": "Some of these results are doubtful; see the notes after them.", "values": {"host_band_gap_eV": 4.49, "stable_charges": [5, 4, 3, 2, 1, 0], "further_charges_may_be_stable": true, "transition_levels": [{"charges": "+5/+4", "above_valence_band_eV": 0.28, "below_conduction_band_eV": 4.21}, {"charges": "+4/+3", "above_valence_band_eV": 1.09, "below_conduction_band_eV": 3.4}, {"charges": "+3/+2", "above_valence_band_eV": 2.2, "below_conduction_band_eV": 2.29}, {"charges": "+2/+1", "above_valence_band_eV": 3.46, "below_conduction_band_eV": 1.03}, {"charges": "+1/0", "above_valence_band_eV": null, "below_conduction_band_eV": null}], "formation_energy_with_fermi_level_at_valence_band_top_eV": {"+5": -8.73, "+4": -8.45, "+3": -7.36, "+2": -5.16, "+1": -1.71, "0": null}, "formation_energy_with_fermi_level_in_mid_gap_eV": -0.67, "growth_for_these_energies": {"favours_the_defect": "most", "chemical_potentials_from_elements_at_0_K_eV": {"V": -1.74}, "in_equilibrium_with": ["solid V₂O₃ from the Materials Project", "solid YVO₃"]}, "opposite_growth": {"chemical_potentials_from_elements_at_0_K_eV": {"V": -7.33}, "in_equilibrium_with": ["O₂ gas at 1000 K and 1 bar", "solid Y₂O₃ from the Materials Project"], "adds_to_formation_energy_eV": 5.59}, "unpaired_electrons": {"+5": 0, "+4": 1, "+3": 2, "+2": 3, "+1": 2}, "capture_of_a_carrier": {"charge_before": 3, "captures": "electron", "zero_phonon_line_eV": 2.29, "relaxation_energy_eV": 0.63, "mean_phonon_energy_meV": 70, "huang_rhys_factor": null, "classical_barrier_to_nonradiative_capture_eV": null, "emission_peak_if_radiative_eV": 1.66, "emission_width_at_300_K_eV": 0.53}}, "structure": {"origin_choice": 2, "cell": {"a": 7.129, "c": 6.284}, "sites": [["Y", "4a", 0, 0.75, 0.125], ["V", "4b", 0, 0.25, 0.375], ["O", "16h", 0, 0.066, 0.2014]], "relaxed_in": "r²SCAN", "starting_structure": "a measured one from the Crystallography Open Database"}, "ground_state": {"method": "r²SCAN", "program": "our DFT code", "energy_above_hull_meV_per_atom": 0, "magnetic_order": "none"}, "notes_on_the_results": {"notes": ["Aligned by the mean electrostatic potential, HSE06's valence-band top lies 0.69 eV below r²SCAN's, and its conduction-band bottom 0.50 eV above r²SCAN's, whose gap is 3.30 eV with the supercell's settings. Unless it is said below, a deep level stays put while those edges move, so its depth changes by that edge's shift.", "The formation energies and levels are from single points in our DFT code with r²SCAN, at the same k-point, on the structures that VASP relaxed: the perfect cell's and the defect's at charges of +5, +4, +3, +2 and +1. The elements' energies are our DFT code's too, as the chemical potentials are. The structures, the spins, the orbitals that decide which states count, the band masses, the changes in the larger supercell and the relaxation that follows a capture are VASP's. So are r²SCAN's own gap and band edges above, and the energy by which the perfect crystal traps a carrier, which therefore compares only roughly with the energies here.", "With r²SCAN, VASP also relaxed the states that are stable or nearly so in a larger supercell, of 96 atoms whose images lie 11.9 Å apart, and corrected them likewise. That changed their energies by +0.28 eV at +5, +0.07 eV at +4, −0.04 eV at +3, −0.06 eV at +2 and 0.00 eV at +1. The results include those changes, while the structures, the relaxation that follows a capture and any other state's energy are the first cell's. Counting from the valence-band top, the first cell alone gave (+5/+4) at 0.49 eV; (+4/+3) at 1.20 eV; (+3/+2) at 2.23 eV; (+2/+1) at 3.40 eV; (+1/0) not settled. A still larger cell might move (+5/+4) and (+4/+3) by up to as much again, either way.", "The level (+1/0) isn't given: a further electron may well be held like the one before it, but this method can't show how deeply. It isn't known whether the defect can turn negative.", "At a charge of +3, with two unpaired electrons and 80% of the atoms' spin on one V, it has 6 O at 1.96 to 2.01 Å. At a charge of +2, with three unpaired electrons and 74% of the atoms' spin on one V, it has 6 O at 2.00 to 2.07 Å. At a charge of +4, with one unpaired electron and 82% of the atoms' spin on one V, it has 6 O at 1.82 to 2.05 Å. At a charge of +1, with two unpaired electrons and 63% of the atoms' spin on one V, it has 6 O at 2.00 to 2.15 Å. At a charge of +5, it has 6 O at 1.78 to 2.07 Å.", "From its element at 0 K, whatever else that would form, it costs 1.74 eV less.", "At a charge of +3 the defect can capture an electron from the conduction-band bottom, which frees 2.29 eV. The atoms then move, by 1.1 amu^½ Å in mass-weighted distance, and give 0.63 eV to phonons, so the emission peaks at 1.66 eV. Of that relaxation, 0.29 eV is the correction for the cell's size, mostly for the ions' polarisation beyond it. The motion and its forces are only those within the cell. By the forces that set off that motion, the phonons' mean energy is 70 meV. That makes the band 0.49 eV wide at half its height in the cold, and 0.53 eV at 300 K. The classical barrier to capture and the Huang–Rhys factor are too sensitive to the small forces that were left on the initial structure to be given. Any error in HSE06's gap passes into these energies. Stiff modes rule the phonons' mean energy, so a Huang–Rhys factor made from it would be a lower bound. This isn't the light of a transition within V's own d or f shells, which wasn't calculated. The electron is taken from its band's edge, though by this method it first traps itself in this crystal, by 0.39 eV, which would lower the zero-phonon line by as much. In our tests in GaN, this method's emission peaks were 0.15 to 0.9 eV too low.", "Where V has a partly filled d or f shell, its levels are less sure, since r²SCAN misplaces such a shell. That near the valence-band top, and at so high a charge, (+5/+4) may not lie in the gap at all, given the error of the correction for the cell's size. At a charge of +5 the correction for the cell's size is 5.5 eV. It takes the charge as a point, and hasn't been tested here at so high a charge, so what rests on that state is less sure than usual.", "These numbers aren't settled, and are only for information. With the Fermi level at the valence-band top, the formation energy came out at 2.65 eV or less at a charge of 0. A bound isn't a run's energy, but that of the next charge with a weakly bound carrier added.", "O₂ is taken as no richer than at 1000 K and 1 bar, and all else is at 0 K. With the Fermi level less than 2.58 eV above the valence-band top its energy is below zero, so it would form until it had pushed the Fermi level back.", "The size correction reaches 5.5 eV in the first supercell, so the energy at a charge of +5, +4 and +3 is less sure. The level (+5/+4) lies inside r²SCAN's own valence band, and would leave the gap if it moved with that edge to HSE06's. Only its likeliest places were calculated, so a lower one may have been missed. Only the nearest neighbours are listed, so longer bonds may be left out. In such a compound of V, HSE06's gap may be too wide as well as too narrow, and the levels' depths err with it. The edges' error also passes into the formation energies of charged states, and of those with a shallow or localised carrier.", "The remaining notes are on the crystal's structure and ground state.", "Only estimates put some other structures of this formula higher, so one may still be lower. They rest on stored DFT results in our DFT code's r²SCAN and our DFT code's r²SCAN+rVV10, shifted by a fit to the scale of our DFT code's r²SCAN. Only the shift depends on structures that a learned potential relaxed."]}, "run_times": {"this_property": ["Our DFT code, r²SCAN single point (12 atoms, 4×4×4 k-mesh): 3 s on 4 vCPUs (Intel Xeon 6975P-C).", "Our DFT code, HSE06 single point with band energies (12 atoms, 32 k-points, bands at 1 k-point): 10 s on 16 vCPUs (AMD EPYC 9R45).", "Our DFT code, r²SCAN single point with band energies (12 atoms, 5×5×5 k-mesh, bands at 4 k-points): 7 s on 4 vCPUs (Intel Xeon 6975P-C).", "Our DFT code, r²SCAN DFPT Γ-point phonons, permittivity and Born charges with their ground state (12 atoms, 4×4×4 k-mesh, further k-points of its own for the field's response): 44 s on 4 vCPUs (Intel Xeon).", "pydefect, finite-size charge corrections, 47 runs: 2 to 3 s each on 4 vCPUs, summing to 1.7 min.", "Our DFT code, r²SCAN single point, 6 runs (1 k-point): from 23 s (48 atoms) to 55 s (49 atoms, spin-polarised, charged cell) on 4 vCPUs (Intel Xeon), summing to 4.4 min.", "Its runs, timed or not, include those on the perfect crystal, and any on an element, but not those behind its hull of competing phases."]}}